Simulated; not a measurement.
{"formula": "Ba2Ru2P2N", "space_group": "C2/m", "property": "orbital make-up of the electronic states", "method": {"name": "r²SCAN, with Löwdin's projections of the states", "program": "our DFT code", "known_error": "In our tests on 61 crystals, our DFT code and VASP agreed within 0.05 eV on a centre and 1 point on a share nine times in ten, but another choice of orbitals often changes a share by 10 to 60% of itself, and typically moves a centre by 0.1 eV, or by 0.3 for an early metal's d and 0.7 for a metal's p."}, "notes": ["Our DFT code projects the states on free atoms' orbitals, made orthogonal by Löwdin's method, and our own script averages over energy, so counts and shares are approximate.", "A shell's centre is the mean energy of the middle 80% of its filled states, over all its element's atoms, and its marks are the means around their 10% and 90% points. Its count includes its share of the bonds, so a formally empty shell has one too.", "What a shell has below the lowest energy that is counted, as in the 2s bands of N, O and F, is left out, so its count can be short.", "Energies are from the Fermi level, and states are counted down to −12 eV, or −17 for Ba 5p. A shell may have gaps between its marks, so its centre is a mean and needn't be a level. Weight in a distant band can pull a mark far out, and the centre too.", "Densities of states are of both spins, and are converged to about 5%, except beside narrow peaks and in dips. Those at the Fermi level are averaged over about 0.1 eV, so beside a steep edge they take in its tail.", "The rest of the states lies in shells that aren't named, such as most elements' outer s, or in no orbital, as between the atoms. Most metals' empty p shells aren't projected on, so their neighbours' counts and shares take in part of that weight.", "The empty d shell of Ba is projected on for the shares, and not for the counts.", "The d shell of Ba is wide enough to take in part of the neighbours' states, so its weight at the Fermi level can be too high.", "These states are calculated without spin–orbit coupling, which would split Ba 5p."], "values": {"filled_shells": {"Ba 5p": {"electrons_per_atom": 6.0, "centre_eV": -13.72, "lower_mark_eV": -14.3, "upper_mark_eV": -12.5}, "Ru 4d": {"electrons_per_atom": 7.2, "centre_eV": -3.31, "lower_mark_eV": -6.0, "upper_mark_eV": -0.8}, "P 3p": {"electrons_per_atom": 3.8, "centre_eV": -3.93, "lower_mark_eV": -5.4, "upper_mark_eV": -1.3}, "N 2p": {"electrons_per_atom": 4.1, "centre_eV": -4.75, "lower_mark_eV": -6.4, "upper_mark_eV": -1.7}}, "states_at_the_fermi_level_per_eV_per_atom": 0.41, "mean_states_per_eV_per_atom_in_ranges_from_the_fermi_level": {"−1.5 to 0 eV": 0.49, "−0.3 to 0 eV": 0.48, "0 to 0.3 eV": 0.42, "0 to 1.5 eV": 0.54}, "shares_at_the_fermi_level_percent": {"Ru 4d": 50, "Ba 5d": 17, "P 3p": 16, "N 2p": 9, "the rest": 8}, "states_at_the_fermi_level_per_eV_per_atom_of_its_element": {"Ba 5d": 0.25, "Ru 4d": 0.72, "P 3p": 0.23, "N 2p": 0.25}}, "structure": {"cell": {"a": 11.544, "b": 3.962, "c": 7.48, "beta": 122.98}, "sites": [["Ba", "4i", 0.4368, 0, 0.677], ["Ru", "4i", 0.1833, 0, 0.0596], ["P", "4i", 0.2015, 0, 0.765], ["N", "2a", 0, 0, 0]], "relaxed_in": "r²SCAN", "starting_structure": "a calculated one from the Alexandria database"}, "ground_state": {"method": "r²SCAN", "program": "our DFT code", "energy_above_hull_meV_per_atom": 88, "magnetic_order": "none"}, "notes_on_the_results": {"notes": ["Within 1.5 eV of the Fermi level the density of states, per eV and atom and averaged over about 0.1 eV, is highest (0.82) at the upper end of that range. Within 1.5 eV of the Fermi level it is lowest (0.35) at −0.70 eV."]}, "run_times": {"this_property": ["Our DFT code, r²SCAN single point with density of states, 2 runs (7 atoms, 10×10×10 k-mesh, 19×19×19 k-mesh for the density of states): 59 to 67 s each on 16 vCPUs (AMD EPYC).", "Of these, the runs added for the analysis of the shells (methods run: r²SCAN) used 16 vCPU-minutes.", "Of these, the runs added for the analysis of the Fermi level (methods run: r²SCAN) used 18 vCPU-minutes.", "A calculation may also rest on runs that weren't added for it."]}}